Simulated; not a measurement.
{"formula": "Na3Pd5F12", "space_group": "C2/m", "property": "magnetic ground state among collinear orders", "method": {"name": "r²SCAN", "program": "dft", "known_error": "On oxides and halides that come out as metals without a U in our tests, it told rightly whether a magnet has a net moment or is an antiferromagnet in 25 of 44, and gave moments to 32 of 38 that have no magnetic order. Its competing phases and elements may have used any of our builds. Put on one zero, their energies agreed within 0.13 meV per atom in nine of ten, but about one magnetic run in fifty ended in another state."}, "notes": ["The moments are spins alone, and a site's is that within a sphere whose radius is about 0.4 of its atom's shortest bond.", "A label such as Pd1 counts that element's sites, in the structure's order.", "Without a U, r²SCAN can turn an insulating oxide or halide with moments into a metal.", "r²SCAN can give a metal moments that are too large, or that the real one lacks, and can choose the wrong order."], "caution": "Some of these results are doubtful; see the notes after them.", "structure": {"cell": {"a": 12.934, "b": 6.958, "c": 6.72, "beta": 109.87}, "sites": [["Na", "2a", 0, 0, 0], ["Na", "4h", 0, 0.2592, 0.5], ["Pd", "2b", 0, 0.5, 0], ["Pd", "4e", 0.25, 0.25, 0], ["Pd", "4i", 0.23, 0, 0.4648], ["F", "4i", 0.0686, 0, 0.3806], ["F", "4i", 0.2043, 0, 0.1529], ["F", "4i", 0.243, 0, 0.7676], ["F", "4i", 0.3901, 0, 0.5298], ["F", "8j", 0.0714, 0.293, 0.8846]], "relaxed_in": "r²SCAN", "starting_structure": "a calculated one from the Materials Project"}, "values": {"magnetic_order": "ferromagnetic", "kind_of_order_is_decided_in_this_method": false, "net_moment_μB_per_formula_unit": 3.0, "magnetisation_T": 0.12, "site_moments_μB": {"Pd1": 0.04, "Pd2": 1.13, "F2": 0.09, "F3": 0.08, "F5": 0.05}, "spin_polarisation_at_fermi_level_percent": -100, "whole_band_gap_of_the_insulating_spin_eV": 1.25, "list_of_orders": [{"order": "parallel spins", "energy_meV_per_magnetic_atom": 0}, {"order": "spins opposed in none of the Pd2–Pd2 pairs at 3.48 Å, all at 6.47 Å and none at 6.72 Å", "energy_meV_per_magnetic_atom": 3.1}, {"order": "spins opposed in none of the Pd2–Pd2 pairs at 3.48 Å, none at 6.47 Å and all at 6.72 Å", "energy_meV_per_magnetic_atom": 7.6}, {"order": "spins opposed in half of the Pd2–Pd2 pairs at 3.48 Å, none at 6.47 Å and none at 6.72 Å", "energy_meV_per_magnetic_atom": 18.2}, {"order": "spins opposed in all of the Pd2–Pd2 pairs at 3.48 Å, all at 6.47 Å and none at 6.72 Å", "energy_meV_per_magnetic_atom": 62}]}, "ground_state": {"method": "r²SCAN", "program": "dft", "energy_above_hull_meV_per_atom": 56}, "notes_on_the_results": {"notes": ["By their coarse meshes of k-points, the list's energies can be several meV off.", "The polarisation is averaged over about 0.1 eV, and is negative since it favours the minority spin.", "The magnetic order is undecided, since the lowest states are too close to rank with confidence. One of them has opposed spins and no net moment, and the values are for another.", "This is the lowest state found from 14 collinear starts. The list's distances and energies, per magnetic atom, are from rougher runs with fewer k-points, on the structure relaxed from parallel spins. With the full k-points, and relaxed only where that promised a gain, the best other state lies 3.1 meV per magnetic atom higher. The list leaves out further states, from +18.7 up. The atoms that count as magnetic here are 2/5 of the Pd.", "It is a half-metal, with its gap in the majority spin."]}}